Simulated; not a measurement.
{"material": "amorphous Zr₄₄La₂₂Al₂₀Hf₁₄ oxide", "nominal_atomic_percent": {"Al": 7.17, "Hf": 5.02, "La": 7.89, "O": 64.16, "Zr": 15.77}, "how_its_cells_were_made": "The learned potential PET-MAD-S 1.6 cooled 6 melts of about 100 atoms (starting temperature 3300 to 4400 K) at 74 to 97 K/ps, with its pressure corrected to DFT's, to 45% of their starting temperature, and then to 300 K in a few ps. VASP, in r²SCAN+rVV10 without spin, then relaxed each glass's atoms and volume at 0 K. Springs kept the hot anions from pairing. So fast a quench leaves more disorder than a real glass has, and the composition may really crystallise or unmix.", "cell": "Number 1 of 6. One cell's values scatter about the glass's.", "atoms_in_the_cell": {"Al": 8, "Hf": 5, "La": 8, "O": 66, "Zr": 16}, "structure": {"method": "A learned potential's quench, last relaxed in r²SCAN+rVV10 by our DFT code.", "cubic_cell_side_angstrom": 11.006, "positions_angstrom": {"Al": [[1.48, 5.14, 10.93], [7.3, 6.33, 5.63], [7.26, 1.03, 1.51], [6.9, 5.03, 0.5], [1.55, 2.61, 4.53], [1.31, 9.14, 4.01], [8.01, 9.2, 3.94], [10.92, 3.58, 8.99]], "Hf": [[2.01, 9.49, 7.71], [5.32, 7.86, 8.35], [6.89, 3.7, 3.65], [5.11, 9.9, 2.8], [2.43, 0.54, 2.27]], "La": [[10.24, 3.04, 1.8], [2.04, 5.8, 7.27], [1.1, 5.99, 3.22], [9.9, 3.96, 5.84], [0.18, 0.46, 10.1], [10.29, 10.07, 2.04], [4.74, 0.53, 10.34], [3.0, 8.34, 0.46]], "O": [[0.31, 6.11, 5.67], [6.49, 3.72, 8.61], [6.65, 1.07, 8.55], [3.84, 10.42, 1.27], [1.24, 2.3, 9.19], [3.31, 5.88, 2.15], [0.78, 10.89, 4.02], [9.23, 3.73, 8.18], [7.64, 9.21, 9.71], [0.86, 3.81, 7.35], [6.48, 10.43, 1.24], [6.13, 9.51, 7.35], [5.29, 4.37, 0.4], [8.85, 6.11, 6.72], [9.0, 6.87, 9.49], [10.08, 5.77, 2.01], [3.91, 1.84, 8.44], [9.03, 0.61, 9.27], [1.23, 6.83, 0.32], [0.84, 9.14, 5.86], [8.22, 5.23, 4.4], [6.61, 1.71, 3.0], [10.62, 9.15, 10.81], [10.69, 8.13, 3.86], [2.4, 9.94, 9.61], [5.09, 8.84, 10.18], [8.22, 8.59, 2.3], [8.08, 4.44, 10.4], [2.51, 7.87, 3.92], [0.39, 5.2, 9.57], [9.12, 10.52, 4.32], [2.48, 2.38, 3.1], [3.74, 6.6, 8.91], [5.83, 5.83, 4.6], [6.67, 10.28, 4.1], [0.52, 1.8, 5.74], [3.73, 8.52, 7.13], [1.37, 4.16, 1.36], [0.68, 0.12, 7.69], [3.04, 10.99, 6.71], [9.41, 9.36, 6.97], [7.68, 4.45, 2.01], [3.52, 1.85, 0.82], [0.39, 3.8, 3.99], [3.74, 10.83, 3.91], [10.07, 2.73, 10.43], [3.01, 4.48, 10.44], [0.79, 7.79, 8.15], [2.91, 2.79, 5.69], [5.0, 8.59, 4.51], [6.28, 3.3, 5.64], [1.6, 9.49, 2.16], [6.22, 6.3, 9.7], [8.99, 0.97, 1.58], [5.81, 0.82, 5.99], [6.45, 6.57, 7.19], [4.25, 4.3, 7.38], [4.82, 3.79, 3.27], [8.63, 2.63, 4.21], [3.1, 5.64, 5.02], [7.23, 6.67, 1.06], [8.15, 7.72, 4.82], [0.69, 0.99, 1.35], [8.76, 0.89, 6.49], [6.76, 1.88, 0.08], [5.04, 8.08, 1.94]], "Zr": [[3.52, 3.73, 1.54], [5.56, 2.32, 7.42], [10.16, 7.7, 5.89], [10.81, 7.42, 9.9], [7.58, 1.0, 4.85], [4.7, 4.87, 9.41], [10.63, 10.97, 5.82], [8.47, 6.44, 2.7], [7.94, 5.53, 8.57], [8.08, 2.45, 9.64], [4.25, 6.9, 3.65], [7.98, 10.39, 8.09], [2.0, 1.86, 7.42], [6.78, 8.53, 0.33], [4.67, 10.1, 5.88], [4.35, 4.17, 5.28]]}}, "density": {"method": "The volume that VASP's r²SCAN+rVV10 gave after the learned potential's quench.", "known_error": "It was 4% from the measured density (root mean square) in 45 oxide glasses and dense films.", "g_per_cm3": 5.9}, "thermal_conductivity": {"method": "Calculated by the harmonic theory of Allen and Feldman, in r²SCAN+rVV10 without spin, by our plane-wave PAW DFT code. That relaxed the cell's atoms again at its volume, to 0.003 eV/Å, and found its force constants by perturbation theory, at 500 eV and Γ. They were interpolated to 4×4×4 wavevectors, with the long-ranged forces of the Born charges. A mode's diffusivity sums its couplings to the others by the heat flux, and we gave that sum's delta function a Gaussian's standard deviation of 1.1 meV, which is four spacings of the lower half of the modes. The modes have Bose–Einstein statistics, and the structure is frozen at every temperature. Anharmonicity, the long free paths of sound waves, any electrons' heat and a film's interfaces are left out.", "known_error": "It usually reads low, and it failed its check on films. For about 55 bulk oxide glasses at room temperature, it gave a median 0.8 of the measured value, and 0.65 to 1.1 for eight in ten. About a quarter of those were measured as diffusivities, which we multiplied by our own heat capacities. For 19 oxide and nitride films the median was 0.8 too, but that range was 0.5 to 1.6, and it predicted the changes between one laboratory's films no better than assuming none. In–Zn and In–Ga–Zn oxides read 0.45 to 0.75, and no oxide of Hf or Zr could be checked. Other temperatures are nearly unchecked, and the cold values can be much lower still, as Si₃N₄'s was at 100 K.", "at_300_k_w_per_m_k": 0.903, "along_x_y_and_z_at_300_k_w_per_m_k": [0.892, 0.941, 0.877], "by_temperature_w_per_m_k": {"100 K": 0.437, "150 K": 0.617, "200 K": 0.747, "250 K": 0.839, "300 K": 0.903, "400 K": 0.984, "500 K": 1.03, "600 K": 1.05}}, "dielectric_response": {"method": "Perturbation theory in r²SCAN+rVV10 by our DFT code, on a shifted 2×2×2 mesh, with the ions' part from the harmonic modes at Γ. One soft mode can dominate that part in a cell.", "known_error": "These weren't themselves checked against measurements. In 356 oxide cells both constants were a median 2% above those of a method in VASP, whose static constant erred by about 25% against measured oxides. That one was 1.6 to 1.8 times too high for five of nine films with much La or Zr, and only 0.4 to 0.6 of the four highest measured constants, those of Nb₂O₅, SrTa₂O₆, LaLuO₃ and a bismuth borate.", "electronic_dielectric_constant": 4.2, "static_dielectric_constant": 19.8, "mean_born_charges_e": {"Al": 2.9, "Hf": 4.72, "La": 4.22, "O": -2.43, "Zr": 4.98}}, "run_times": ["r²SCAN+rVV10 relaxation, perturbation theory with a field and Allen–Feldman sums in our DFT code (103 atoms): 764 s on 16 vCPUs (AMD EPYC)."]}